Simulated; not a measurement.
{"formula": "RbRhS2", "space_group": "R-3m", "property": "effective masses", "method": {"name": "r²SCAN without spin–orbit coupling or phonons, as the bare bands' conductivity masses, averaged over each edge's carriers at 300 K", "program": "The DFT code and BoltzTraP2 26.3.1", "known_error": "We have no test on the edges of a gap that may lie between d levels, whose masses depend strongly on the functional."}, "notes": ["A carrier's mass is the harmonic mean over directions.", "The distance to the next band is the least at one k-point, among the states within 0.1 eV of the edge.", "Coordinates of k are in the reciprocal axes of the conventional cell.", "The remaining notes are on the crystal's structure and ground state.", "The gap in r²SCAN is typically 20 to 30% too narrow, by our tests."], "caution": "Some of these results are doubtful; see the notes after them.", "structure": {"cell": {"a": 3.706, "c": 21.262}, "sites": [["Rb", "3a", 0, 0, 0], ["Rh", "3b", 0, 0, 0.5], ["S", "6c", 0, 0, 0.22]], "relaxed_in": "r²SCAN", "starting_structure": "a calculated one, made by putting other elements into a structure from the Materials Project or the Crystallography Open Database and relaxing it with the learned potential PET-OMat"}, "values": {"electron_mass_mₑ": 0.45, "electron_masses_by_direction_mₑ": {"in the ab plane": 0.38, "along c": 0.73}, "electron_density_of_states_mass_mₑ": 1.6, "effective_density_of_conduction_states_at_300_K_per_cm3": 5e+19, "conduction_bottom_at": "near k = (0.25, 0, 0.77)", "distance_to_the_next_conduction_band_eV": 0.83, "hole_mass_mₑ": 1.3, "hole_masses_by_direction_mₑ": {"in the ab plane": 1.1, "along c": 2.0}, "hole_density_of_states_mass_mₑ": 4.9, "effective_density_of_valence_states_at_300_K_per_cm3": 2.8e+20, "valence_top_at": "near k = (0.14, 0.02, 1.33)", "distance_to_the_next_valence_band_eV": 0.46}, "ground_state": {"method": "r²SCAN", "program": "dft", "energy_above_hull_meV_per_atom": 0, "magnetic_order": "none"}, "notes_on_the_results": {"notes": ["The gap of these bands, 1.28 eV, is well under HSE06's with spin–orbit coupling, 2.18, but HSE06 can overstate the gaps of such compounds, so either may be the nearer."]}, "run_times": {"this_property": ["r²SCAN single point with band energies, 7 runs (4 atoms, 108 k-points): from 3 s (bands at 94 k-points) to 7 s (bands at 320 k-points) on 4 vCPUs (AMD EPYC), summing to 33 s.", "BoltzTraP2, band interpolation and Boltzmann transport (4 atoms, 3 bands, 648 irreducible k-points): 36 s on 4 vCPUs (Intel Xeon).", "Together these used 4.6 vCPU-minutes."]}}